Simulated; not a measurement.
{"formula": "Y4Mn7Ge6", "space_group": "Im-3m", "property": "magnetic moments under pressure", "method": {"name": "r²SCAN, from cells of slightly less and more volume with the shape and atoms relaxed, at 0 K", "program": "dft", "known_error": "In our tests of r²SCAN on three strongly magnetic metals, the net moment's fall with pressure was within 12% of the measured one in two of them, but three times too small in YFe₂, and in 29 crystals whose d ln m/d ln V was 1 or more, another meta-GGA found no magnetic order in half, and typically differed by a factor of two in the rest."}, "notes": ["r²SCAN can give V, Cr or Mn moments that are too large, or that the real metal lacks, and may then make it far too soft. In one test, on ten metals in which a third or more of the atoms were of those elements and had at least 1 μB, three bulk moduli were 24 to 43% below the measured ones, and the rest within 18%.", "The remaining notes are on the crystal's structure and ground state.", "r²SCAN can give a metal moments that are too large, or that the real one lacks, and can choose the wrong order.", "r²SCAN's large moments on Mn made several metals' volumes over 5% too large in our tests."], "values": {"log_moment_slope_with_log_volume": 0.62, "hydrostatic_bulk_modulus_GPa": 82.3}, "structure": {"cell": {"a": 8.529}, "sites": [["Y", "8c", 0.25, 0.25, 0.25], ["Mn", "2a", 0, 0, 0], ["Mn", "12d", 0.25, 0, 0.5], ["Ge", "12e", 0.3129, 0, 0]], "relaxed_in": "r²SCAN", "starting_structure": "a guess, made by putting other elements into a known structure and scaling its cell"}, "ground_state": {"method": "r²SCAN", "program": "dft", "energy_above_hull_meV_per_atom": 118, "magnetic_order": "antiferromagnetic"}, "notes_on_the_results": {"notes": ["With 2% less and more volume (steps of 0.02 in ln V), and the shape and atoms relaxed, in the same magnetic order, the pressure changes by +1.72 and −1.57 GPa, which is a bulk modulus of 82.3 GPa.", "The integral of the spin density's size, which is 1.74 μB per atom, changes by −1.26% when squeezed and by +1.23% when stretched, so d ln m/d ln V is 0.62."]}, "run_times": {"this_property": ["r²SCAN relaxation in a fixed cell, 3 runs (34 atoms, 128 k-points, spin-polarised): from 48 s to 2.3 min (both of those: 3 steps) on 16 vCPUs, summing to 4.5 min."]}}